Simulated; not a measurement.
{"material": "amorphous Ti₀.₆Si₀.₄O₁.₇₁N₀.₁₉ on 4H-SiC", "family": "amorphous insulators on GaN and silicon carbide", "design": {"channel": "4H-SiC", "host": "Ti", "guest": "Si", "share": 0.4, "nitrogen": 0.1}, "what": "one periodic stack of amorphous Ti₀.₆Si₀.₄O₁.₇₁N₀.₁₉ and 4H-SiC(0001), with two interfaces", "formula": "Ti21C120H24N8O70Si134", "method": "Quenched from the melt with the learned potential PET-MAD, and partly relaxed in r²SCAN with the channel's inner planes held. The barriers use this stack's line-up, HSE06 edges for the channel, and dielectric-dependent PBE0 edges for the vibrating glass. The channel is two mirrored halves, whose backs are capped with hydrogen and face each other across a gap.", "check_against_measurements": {"summary": "Barriers for holes were compared with 18 photoemission values from three groups, mostly of simple oxides on GaN. A change of insulator within one group's values was 0.63 eV off, against 1.03 eV for predicting no change, but among the metal oxides alone it was hardly better than predicting no change. Barriers for electrons failed the same check (1.6 eV off, no better than no change), and oxynitrides, the interface's own dipole and the other properties are unchecked.", "properties": {"barrier for holes": {"bar": "missed, with an error in a change of 0.63 eV, where 0.5 was allowed and predicting no change gives 1.03", "least_change_taken_as_resolved": "0.65 eV"}}, "failed": {"barrier for electrons": "an error in a change of 1.63 eV, against a bar of 0.50 and 1.60 for predicting no change"}}, "known_limit": "Against 12 measured cases on GaN and SiC, ten of this method's conduction edges were within about 0.8 eV, as often high as low. MgO's was about 3 eV too low, and that of an oxide of Al and Ti 1.5 eV too high. So a change in the barrier for electrons between insulators was no better than predicting none.", "caveats": ["By our own rule, a cell is partly crystallised if its cations' strongest Bragg peak is over half a perfect crystal's. Glassy ones have 0.15 to 0.4 of it, and some lie between.", "The hybrid's gaps of these glasses can miss those of real films by about 2 eV either way. Silica's is 9.9 eV against a measured 8.9 (Afanas'ev and Stesmans, 2000), and MgO's barriers on GaN are 2.3 eV for holes and 0.1 for electrons, against a measured 1.2 and 2.8 (Supardan and colleagues, 2019)."], "quench_ps": 13.8, "partly_crystallised": false, "strongest_bragg_peak_of_the_cations": 0.226, "barriers_ev": {"electrons": -0.035, "holes": 2.141}, "r2scan_gap_at_one_k_point_ev": 1.5, "largest_force_left_ev_angstrom": 0.079, "structure_from_learned_potential": {"lattice_angstrom": [[9.228, 5.328, 0.0], [-9.228, 5.328, 0.0], [0.0, 0.0, 45.23]], "sites_fractional": [["Si", 0.0058, 0.5134, 0.6044], ["Si", 0.1657, 0.8427, 0.6065], ["Si", 0.9964, 0.0056, 0.6055], ["Si", 0.1705, 0.3393, 0.6053], ["Si", 0.34, 0.6754, 0.6049], ["Si", 0.3326, 0.1705, 0.606], ["Si", 0.4984, 0.5049, 0.6067], ["Si", 0.6691, 0.8438, 0.6058], ["Si", 0.4995, 0.0099, 0.6052], ["Si", 0.6764, 0.3388, 0.6065], ["Si", 0.8251, 0.6658, 0.6078], ["Si", 0.8334, 0.1732, 0.6055], ["C", 0.1731, 0.678, 0.592], ["C", 0.3315, 0.0054, 0.5915], ["C", 0.1666, 0.1699, 0.5919], ["C", 0.3352, 0.5055, 0.5914], ["C", 0.5035, 0.8433, 0.592], ["C", 0.5047, 0.3385, 0.5939], ["C", 0.664, 0.6722, 0.5929], ["C", 0.8336, 0.0073, 0.5908], ["C", 0.6685, 0.1728, 0.5913], ["C", 0.8351, 0.5065, 0.5918], ["C", 0.9945, 0.8346, 0.5935], ["C", 0.0026, 0.3412, 0.5928], ["Si", 0.1681, 0.6691, 0.5502], ["Si", 0.3326, 0.0007, 0.5501], ["Si", 0.1665, 0.1668, 0.5502], ["Si", 0.3339, 0.5008, 0.55], ["Si", 0.5009, 0.8352, 0.5502], ["Si", 0.5011, 0.3342, 0.5509], ["Si", 0.6662, 0.6676, 0.5507], ["Si", 0.8331, 0.0011, 0.5498], ["Si", 0.6669, 0.1677, 0.55], ["Si", 0.8331, 0.501, 0.5502], ["Si", 0.9985, 0.833, 0.5509], ["Si", 0.0003, 0.3345, 0.5504], ["C", 0.1667, 0.5, 0.5364], ["C", 0.3333, 0.8333, 0.5364], ["C", 0.1667, 1.0, 0.5364], ["C", 0.3333, 0.3333, 0.5364], ["C", 0.5, 0.6667, 0.5364], ["C", 0.5, 0.1667, 0.5364], ["C", 0.6667, 0.5, 0.5364], ["C", 0.8333, 0.8333, 0.5364], ["C", 0.6667, 1.0, 0.5364], ["C", 0.8333, 0.3333, 0.5364], ["C", 0.0, 0.6667, 0.5364], ["C", 0.0, 0.1667, 0.5364], ["Si", 0.1667, 0.5, 0.4946], ["Si", 0.3333, 0.8333, 0.4946], ["Si", 0.1667, 1.0, 0.4946], ["Si", 0.3333, 0.3333, 0.4946], ["Si", 0.5, 0.6667, 0.4946], ["Si", 0.5, 0.1667, 0.4946], ["Si", 0.6667, 0.5, 0.4946], ["Si", 0.8333, 0.8333, 0.4946], ["Si", 0.6667, 1.0, 0.4946], ["Si", 0.8333, 0.3333, 0.4946], ["Si", 0.0, 0.6667, 0.4946], ["Si", 0.0, 0.1667, 0.4946], ["C", 0.1667, 0.6667, 0.4806], ["C", 0.3333, 0.0, 0.4806], ["C", 0.1667, 0.1667, 0.4806], ["C", 0.3333, 0.5, 0.4806], ["C", 0.5, 0.8333, 0.4806], ["C", 0.5, 0.3333, 0.4806], ["C", 0.6667, 0.6667, 0.4806], ["C", 0.8333, 0.0, 0.4806], ["C", 0.6667, 0.1667, 0.4806], ["C", 0.8333, 0.5, 0.4806], ["C", 0.0, 0.8333, 0.4806], ["C", 0.0, 0.3333, 0.4806], ["Si", 0.1667, 0.6667, 0.4389], ["Si", 0.3333, 0.0, 0.4389], ["Si", 0.1667, 0.1667, 0.4389], ["Si", 0.3333, 0.5, 0.4389], ["Si", 0.5, 0.8333, 0.4389], ["Si", 0.5, 0.3333, 0.4389], ["Si", 0.6667, 0.6667, 0.4389], ["Si", 0.8333, 0.0, 0.4389], ["Si", 0.6667, 0.1667, 0.4389], ["Si", 0.8333, 0.5, 0.4389], ["Si", 0.0, 0.8333, 0.4389], ["Si", 0.0, 0.3333, 0.4389], ["C", 1.0, 0.5, 0.4251], ["C", 0.1667, 0.8333, 0.4251], ["C", 0.0, 0.0, 0.4251], ["C", 0.1667, 0.3333, 0.4251], ["C", 0.3333, 0.6667, 0.4251], ["C", 0.3333, 0.1667, 0.4251], ["C", 0.5, 0.5, 0.4251], ["C", 0.6667, 0.8333, 0.4251], ["C", 0.5, 1.0, 0.4251], ["C", 0.6667, 0.3333, 0.4251], ["C", 0.8333, 0.6667, 0.4251], ["C", 0.8333, 0.1667, 0.4251], ["Si", 1.0, 0.5, 0.3832], ["Si", 0.1667, 0.8333, 0.3832], ["Si", 0.0, 0.0, 0.3832], ["Si", 0.1667, 0.3333, 0.3832], ["Si", 0.3333, 0.6667, 0.3832], ["Si", 0.3333, 0.1667, 0.3832], ["Si", 0.5, 0.5, 0.3832], ["Si", 0.6667, 0.8333, 0.3832], ["Si", 0.5, 1.0, 0.3832], ["Si", 0.6667, 0.3333, 0.3832], ["Si", 0.8333, 0.6667, 0.3832], ["Si", 0.8333, 0.1667, 0.3832], ["C", 0.1667, 0.6667, 0.3693], ["C", 0.3333, 0.0, 0.3693], ["C", 0.1667, 0.1667, 0.3693], ["C", 0.3333, 0.5, 0.3693], ["C", 0.5, 0.8333, 0.3693], ["C", 0.5, 0.3333, 0.3693], ["C", 0.6667, 0.6667, 0.3693], ["C", 0.8333, 0.0, 0.3693], ["C", 0.6667, 0.1667, 0.3693], ["C", 0.8333, 0.5, 0.3693], ["C", 0.0, 0.8333, 0.3693], ["C", 0.0, 0.3333, 0.3693], ["H", 0.1667, 0.6667, 0.3456], ["H", 0.3333, 0.0, 0.3456], ["H", 0.1667, 0.1667, 0.3456], ["H", 0.3333, 0.5, 0.3456], ["H", 0.5, 0.8333, 0.3456], ["H", 0.5, 0.3333, 0.3456], ["H", 0.6667, 0.6667, 0.3456], ["H", 0.8333, 0.0, 0.3456], ["H", 0.6667, 0.1667, 0.3456], ["H", 0.8333, 0.5, 0.3456], ["H", 0.0, 0.8333, 0.3456], ["H", 0.0, 0.3333, 0.3456], ["Si", 0.9972, 0.496, 0.9982], ["Si", 0.1585, 0.8366, 0.9967], ["Si", 0.9927, 0.9984, 0.0004], ["Si", 0.1666, 0.3358, 0.9978], ["Si", 0.3306, 0.666, 0.999], ["Si", 0.3374, 0.1686, 0.0003], ["Si", 0.4992, 0.5005, 0.0019], ["Si", 0.66, 0.8308, 0.0008], ["Si", 0.4925, 0.994, 0.999], ["Si", 0.665, 0.3337, 0.001], ["Si", 0.83, 0.665, 0.0019], ["Si", 0.833, 0.1677, 0.999], ["C", 0.1628, 0.6686, 0.0112], ["C", 0.3282, 0.9969, 0.0133], ["C", 0.1656, 0.1671, 0.0121], ["C", 0.3314, 0.5, 0.0134], ["C", 0.4947, 0.8316, 0.0144], ["C", 0.4995, 0.3344, 0.0153], ["C", 0.6649, 0.6672, 0.0151], ["C", 0.8283, 0.9995, 0.0139], ["C", 0.6621, 0.1638, 0.0124], ["C", 0.8333, 0.4989, 0.0144], ["C", 0.996, 0.8329, 0.0138], ["C", 0.0004, 0.3329, 0.0137], ["Si", 0.1659, 0.6675, 0.0544], ["Si", 0.3321, 0.9987, 0.0552], ["Si", 0.1665, 0.1672, 0.0549], ["Si", 0.3325, 0.4999, 0.0554], ["Si", 0.4987, 0.8331, 0.0557], ["Si", 0.4999, 0.3334, 0.0563], ["Si", 0.6664, 0.6669, 0.0563], ["Si", 0.8325, 0.0002, 0.0556], ["Si", 0.6657, 0.1659, 0.055], ["Si", 0.8338, 0.4996, 0.0558], ["Si", 1.0, 0.8332, 0.0556], ["Si", 0.0004, 0.3335, 0.0552], ["C", 0.1667, 0.5, 0.0695], ["C", 0.3333, 0.8333, 0.0695], ["C", 0.1667, 1.0, 0.0695], ["C", 0.3333, 0.3333, 0.0695], ["C", 0.5, 0.6667, 0.0695], ["C", 0.5, 0.1667, 0.0695], ["C", 0.6667, 0.5, 0.0695], ["C", 0.8333, 0.8333, 0.0695], ["C", 0.6667, 1.0, 0.0695], ["C", 0.8333, 0.3333, 0.0695], ["C", 0.0, 0.6667, 0.0695], ["C", 0.0, 0.1667, 0.0695], ["Si", 0.1667, 0.5, 0.1113], ["Si", 0.3333, 0.8333, 0.1113], ["Si", 0.1667, 1.0, 0.1113], ["Si", 0.3333, 0.3333, 0.1113], ["Si", 0.5, 0.6667, 0.1113], ["Si", 0.5, 0.1667, 0.1113], ["Si", 0.6667, 0.5, 0.1113], ["Si", 0.8333, 0.8333, 0.1113], ["Si", 0.6667, 1.0, 0.1113], ["Si", 0.8333, 0.3333, 0.1113], ["Si", 0.0, 0.6667, 0.1113], ["Si", 0.0, 0.1667, 0.1113], ["C", 0.1667, 0.6667, 0.1253], ["C", 0.3333, 0.0, 0.1253], ["C", 0.1667, 0.1667, 0.1253], ["C", 0.3333, 0.5, 0.1253], ["C", 0.5, 0.8333, 0.1253], ["C", 0.5, 0.3333, 0.1253], ["C", 0.6667, 0.6667, 0.1253], ["C", 0.8333, 0.0, 0.1253], ["C", 0.6667, 0.1667, 0.1253], ["C", 0.8333, 0.5, 0.1253], ["C", 0.0, 0.8333, 0.1253], ["C", 0.0, 0.3333, 0.1253], ["Si", 0.1667, 0.6667, 0.167], ["Si", 0.3333, 0.0, 0.167], ["Si", 0.1667, 0.1667, 0.167], ["Si", 0.3333, 0.5, 0.167], ["Si", 0.5, 0.8333, 0.167], ["Si", 0.5, 0.3333, 0.167], ["Si", 0.6667, 0.6667, 0.167], ["Si", 0.8333, 0.0, 0.167], ["Si", 0.6667, 0.1667, 0.167], ["Si", 0.8333, 0.5, 0.167], ["Si", 0.0, 0.8333, 0.167], ["Si", 0.0, 0.3333, 0.167], ["C", 1.0, 0.5, 0.1808], ["C", 0.1667, 0.8333, 0.1808], ["C", 0.0, 0.0, 0.1808], ["C", 0.1667, 0.3333, 0.1808], ["C", 0.3333, 0.6667, 0.1808], ["C", 0.3333, 0.1667, 0.1808], ["C", 0.5, 0.5, 0.1808], ["C", 0.6667, 0.8333, 0.1808], ["C", 0.5, 1.0, 0.1808], ["C", 0.6667, 0.3333, 0.1808], ["C", 0.8333, 0.6667, 0.1808], ["C", 0.8333, 0.1667, 0.1808], ["Si", 1.0, 0.5, 0.2227], ["Si", 0.1667, 0.8333, 0.2227], ["Si", 0.0, 0.0, 0.2227], ["Si", 0.1667, 0.3333, 0.2227], ["Si", 0.3333, 0.6667, 0.2227], ["Si", 0.3333, 0.1667, 0.2227], ["Si", 0.5, 0.5, 0.2227], ["Si", 0.6667, 0.8333, 0.2227], ["Si", 0.5, 1.0, 0.2227], ["Si", 0.6667, 0.3333, 0.2227], ["Si", 0.8333, 0.6667, 0.2227], ["Si", 0.8333, 0.1667, 0.2227], ["C", 0.1667, 0.6667, 0.2366], ["C", 0.3333, 0.0, 0.2366], ["C", 0.1667, 0.1667, 0.2366], ["C", 0.3333, 0.5, 0.2366], ["C", 0.5, 0.8333, 0.2366], ["C", 0.5, 0.3333, 0.2366], ["C", 0.6667, 0.6667, 0.2366], ["C", 0.8333, 0.0, 0.2366], ["C", 0.6667, 0.1667, 0.2366], ["C", 0.8333, 0.5, 0.2366], ["C", 0.0, 0.8333, 0.2366], ["C", 0.0, 0.3333, 0.2366], ["H", 0.1667, 0.6667, 0.2603], ["H", 0.3333, 0.0, 0.2603], ["H", 0.1667, 0.1667, 0.2603], ["H", 0.3333, 0.5, 0.2603], ["H", 0.5, 0.8333, 0.2603], ["H", 0.5, 0.3333, 0.2603], ["H", 0.6667, 0.6667, 0.2603], ["H", 0.8333, 0.0, 0.2603], ["H", 0.6667, 0.1667, 0.2603], ["H", 0.8333, 0.5, 0.2603], ["H", 0.0, 0.8333, 0.2603], ["H", 0.0, 0.3333, 0.2603], ["N", 0.128, 0.4509, 0.7431], ["O", 0.146, 0.6222, 0.7922], ["O", 0.8565, 0.8742, 0.737], ["O", 0.862, 0.3348, 0.9067], ["O", 0.6679, 0.3594, 0.965], ["O", 0.8541, 0.7433, 0.8459], ["Ti", 0.4335, 0.0819, 0.8727], ["O", 0.834, 0.9532, 0.8692], ["O", 0.7054, 0.3384, 0.6434], ["O", 0.5719, 0.0354, 0.8612], ["O", 0.6651, 0.509, 0.9182], ["O", 0.1588, 0.3918, 0.8038], ["Ti", 0.1677, 0.2276, 0.9043], ["O", 0.4835, 0.3238, 0.6829], ["O", 0.544, 0.2149, 0.8312], ["Si", 0.2206, 0.5602, 0.8157], ["Ti", 0.5192, 0.5719, 0.7891], ["O", 0.2592, 0.019, 0.8528], ["Si", 0.0411, 0.9289, 0.9393], ["Si", 0.1262, 0.6038, 0.7567], ["O", 0.4926, 0.0324, 0.6405], ["O", 0.2011, 0.5817, 0.6845], ["O", 0.8974, 0.8499, 0.9146], ["Ti", 0.299, 0.5185, 0.9304], ["O", 0.6094, 0.5371, 0.869], ["Si", 0.1509, 0.8743, 0.678], ["O", 0.3679, 0.6871, 0.6405], ["Ti", 0.6869, 0.1453, 0.8323], ["Ti", 0.4173, 0.6559, 0.6768], ["N", 0.1339, 0.4219, 0.9075], ["N", 0.1443, 0.8653, 0.9583], ["O", 0.3286, 0.1724, 0.6426], ["O", 0.6019, 0.0659, 0.7904], ["Ti", 0.8412, 0.9009, 0.8316], ["O", 0.4717, 0.9709, 0.9624], ["Ti", 0.6472, 0.5294, 0.6727], ["O", 0.9905, 0.4776, 0.9624], ["O", 0.6897, 0.7665, 0.8006], ["Ti", 0.121, 0.3955, 0.7037], ["N", 0.5506, 0.8005, 0.7543], ["O", 0.9723, 0.0114, 0.6413], ["O", 0.1469, 0.5424, 0.848], ["Ti", 0.7738, 0.4916, 0.7412], ["O", 0.3771, 0.4447, 0.7641], ["Si", 0.8408, 0.9723, 0.9043], ["O", 0.337, 0.4703, 0.6937], ["Ti", 0.3179, 0.0209, 0.9397], ["O", 0.1653, 0.202, 0.8654], ["Ti", 0.5734, 0.8507, 0.7973], ["O", 0.8428, 0.1781, 0.9635], ["Si", 0.4367, 0.8432, 0.7345], ["O", 0.4891, 0.2599, 0.889], ["O", 0.3186, 0.9797, 0.6886], ["O", 0.6877, 0.8673, 0.6423], ["Ti", 0.182, 0.3355, 0.7677], ["O", 0.811, 0.648, 0.9654], ["O", 0.3387, 0.6642, 0.9629], ["Si", 0.7862, 0.2693, 0.667], ["O", 0.9169, 0.5709, 0.8782], ["O", 0.9665, 0.1351, 0.9138], ["Ti", 0.9634, 0.326, 0.9364], ["O", 0.3743, 0.4015, 0.9101], ["O", 0.5501, 0.442, 0.8076], ["O", 0.3934, 0.9766, 0.9067], ["O", 0.0535, 0.7051, 0.6878], ["O", 0.0304, 0.0146, 0.822], ["Ti", 0.4707, 0.1345, 0.6713], ["Si", 0.5244, 0.4223, 0.8951], ["O", 0.45, 0.1902, 0.776], ["O", 0.3704, 0.175, 0.9651], ["O", 0.6952, 0.2998, 0.7515], ["O", 0.9715, 0.9838, 0.9647], ["O", 0.1313, 0.2256, 0.693], ["O", 0.4896, 0.5016, 0.6435], ["O", 0.4324, 0.6897, 0.9127], ["Si", 0.8317, 0.0131, 0.6564], ["O", 0.8536, 0.2984, 0.8465], ["Si", 0.1836, 0.1064, 0.8392], ["O", 0.0765, 0.1573, 0.7487], ["Si", 0.6669, 0.503, 0.9537], ["N", 0.9384, 0.3869, 0.6871], ["O", 0.0702, 0.9496, 0.694], ["Ti", 0.6734, 0.744, 0.7327], ["N", 0.8249, 0.1629, 0.6438], ["O", 0.7878, 0.6357, 0.6436], ["O", 0.5203, 0.5021, 0.9655], ["O", 0.2959, 0.2199, 0.8152], ["Si", 0.4626, 0.2657, 0.808], ["Si", 0.5625, 0.1424, 0.7633], ["O", 0.9673, 0.5865, 0.7489], ["O", 0.1595, 0.8608, 0.6422], ["Ti", 0.9822, 0.4374, 0.8735], ["Ti", 0.9944, 0.0355, 0.7161], ["O", 0.8415, 0.0182, 0.6917], ["O", 0.1928, 0.3426, 0.6408], ["N", 0.1802, 0.066, 0.9196], ["N", 0.4104, 0.6645, 0.8092], ["O", 0.6363, 0.8179, 0.9652], ["O", 0.6866, 0.9444, 0.9155], ["O", 0.6115, 0.6648, 0.6929], ["O", 0.0145, 0.5452, 0.6395], ["O", 0.7545, 0.5126, 0.7024], ["Ti", 0.8077, 0.6526, 0.8797], ["Ti", 0.5237, 0.8427, 0.9378], ["O", 0.6454, 0.1778, 0.6879], ["O", 0.2641, 0.7488, 0.7423], ["O", 0.49, 0.0151, 0.7387], ["O", 0.6685, 0.5894, 0.7536], ["Ti", 0.3009, 0.3106, 0.6692], ["Si", 0.0438, 0.5603, 0.6744], ["O", 0.1753, 0.3532, 0.9614], ["O", 0.734, 0.997, 0.8216], ["O", 0.4596, 0.8088, 0.7001]]}, "structure_after_r2scan": {"lattice_angstrom": [[9.228, 5.328, 0.0], [-9.228, 5.328, 0.0], [0.0, 0.0, 45.23]], "sites_fractional": [["Si", 0.0056, 0.5078, 0.6045], ["Si", 0.1659, 0.8367, 0.6062], ["Si", 0.9966, 0.001, 0.6054], ["Si", 0.1703, 0.3342, 0.6057], ["Si", 0.3393, 0.6705, 0.6047], ["Si", 0.3322, 0.1646, 0.6056], ["Si", 0.498, 0.5009, 0.6069], ["Si", 0.669, 0.8383, 0.6058], ["Si", 0.4992, 0.0039, 0.6049], ["Si", 0.6763, 0.3339, 0.6065], ["Si", 0.8257, 0.6606, 0.6076], ["Si", 0.8328, 0.1675, 0.6054], ["C", 0.1722, 0.6728, 0.5919], ["C", 0.3313, 0.0003, 0.5913], ["C", 0.1665, 0.1659, 0.5919], ["C", 0.3343, 0.5009, 0.5915], ["C", 0.5034, 0.8385, 0.5918], ["C", 0.5044, 0.3346, 0.5942], ["C", 0.6642, 0.6677, 0.5929], ["C", 0.8334, 0.0025, 0.5908], ["C", 0.6681, 0.1682, 0.5913], ["C", 0.8354, 0.5018, 0.5918], ["C", 0.9953, 0.8309, 0.5936], ["C", 0.0023, 0.3364, 0.593], ["Si", 0.168, 0.6682, 0.5502], ["Si", 0.3326, 0.9998, 0.55], ["Si", 0.1665, 0.1662, 0.5502], ["Si", 0.3336, 0.5, 0.5501], ["Si", 0.5009, 0.8345, 0.5501], ["Si", 0.5012, 0.3336, 0.551], ["Si", 0.6661, 0.6668, 0.5507], ["Si", 0.833, 0.0003, 0.5498], ["Si", 0.667, 0.167, 0.55], ["Si", 0.8332, 0.5002, 0.5502], ["Si", 0.9985, 0.8323, 0.5509], ["Si", 0.0005, 0.3336, 0.5505], ["C", 0.1667, 0.5, 0.5364], ["C", 0.3333, 0.8333, 0.5364], ["C", 0.1667, 1.0, 0.5364], ["C", 0.3333, 0.3333, 0.5364], ["C", 0.5, 0.6667, 0.5364], ["C", 0.5, 0.1667, 0.5364], ["C", 0.6667, 0.5, 0.5364], ["C", 0.8333, 0.8333, 0.5364], ["C", 0.6667, 1.0, 0.5364], ["C", 0.8333, 0.3333, 0.5364], ["C", 0.0, 0.6667, 0.5364], ["C", 0.0, 0.1667, 0.5364], ["Si", 0.1667, 0.5, 0.4946], ["Si", 0.3333, 0.8333, 0.4946], ["Si", 0.1667, 1.0, 0.4946], ["Si", 0.3333, 0.3333, 0.4946], ["Si", 0.5, 0.6667, 0.4946], ["Si", 0.5, 0.1667, 0.4946], ["Si", 0.6667, 0.5, 0.4946], ["Si", 0.8333, 0.8333, 0.4946], ["Si", 0.6667, 1.0, 0.4946], ["Si", 0.8333, 0.3333, 0.4946], ["Si", 0.0, 0.6667, 0.4946], ["Si", 0.0, 0.1667, 0.4946], ["C", 0.1667, 0.6667, 0.4806], ["C", 0.3333, 0.0, 0.4806], ["C", 0.1667, 0.1667, 0.4806], ["C", 0.3333, 0.5, 0.4806], ["C", 0.5, 0.8333, 0.4806], ["C", 0.5, 0.3333, 0.4806], ["C", 0.6667, 0.6667, 0.4806], ["C", 0.8333, 0.0, 0.4806], ["C", 0.6667, 0.1667, 0.4806], ["C", 0.8333, 0.5, 0.4806], ["C", 0.0, 0.8333, 0.4806], ["C", 0.0, 0.3333, 0.4806], ["Si", 0.1667, 0.6667, 0.4389], ["Si", 0.3333, 0.0, 0.4389], ["Si", 0.1667, 0.1667, 0.4389], ["Si", 0.3333, 0.5, 0.4389], ["Si", 0.5, 0.8333, 0.4389], ["Si", 0.5, 0.3333, 0.4389], ["Si", 0.6667, 0.6667, 0.4389], ["Si", 0.8333, 0.0, 0.4389], ["Si", 0.6667, 0.1667, 0.4389], ["Si", 0.8333, 0.5, 0.4389], ["Si", 0.0, 0.8333, 0.4389], ["Si", 0.0, 0.3333, 0.4389], ["C", 1.0, 0.5, 0.4251], ["C", 0.1667, 0.8333, 0.4251], ["C", 0.0, 0.0, 0.4251], ["C", 0.1667, 0.3333, 0.4251], ["C", 0.3333, 0.6667, 0.4251], ["C", 0.3333, 0.1667, 0.4251], ["C", 0.5, 0.5, 0.4251], ["C", 0.6667, 0.8333, 0.4251], ["C", 0.5, 1.0, 0.4251], ["C", 0.6667, 0.3333, 0.4251], ["C", 0.8333, 0.6667, 0.4251], ["C", 0.8333, 0.1667, 0.4251], ["Si", 1.0, 0.5, 0.3832], ["Si", 0.1667, 0.8333, 0.3832], ["Si", 0.0, 0.0, 0.3832], ["Si", 0.1667, 0.3333, 0.3832], ["Si", 0.3333, 0.6667, 0.3832], ["Si", 0.3333, 0.1667, 0.3832], ["Si", 0.5, 0.5, 0.3832], ["Si", 0.6667, 0.8333, 0.3832], ["Si", 0.5, 1.0, 0.3832], ["Si", 0.6667, 0.3333, 0.3832], ["Si", 0.8333, 0.6667, 0.3832], ["Si", 0.8333, 0.1667, 0.3832], ["C", 0.1667, 0.6667, 0.3693], ["C", 0.3333, 0.0, 0.3693], ["C", 0.1667, 0.1667, 0.3693], ["C", 0.3333, 0.5, 0.3693], ["C", 0.5, 0.8333, 0.3693], ["C", 0.5, 0.3333, 0.3693], ["C", 0.6667, 0.6667, 0.3693], ["C", 0.8333, 0.0, 0.3693], ["C", 0.6667, 0.1667, 0.3693], ["C", 0.8333, 0.5, 0.3693], ["C", 0.0, 0.8333, 0.3693], ["C", 0.0, 0.3333, 0.3693], ["H", 0.1667, 0.6667, 0.3456], ["H", 0.3333, 0.0, 0.3456], ["H", 0.1667, 0.1667, 0.3456], ["H", 0.3333, 0.5, 0.3456], ["H", 0.5, 0.8333, 0.3456], ["H", 0.5, 0.3333, 0.3456], ["H", 0.6667, 0.6667, 0.3456], ["H", 0.8333, 0.0, 0.3456], ["H", 0.6667, 0.1667, 0.3456], ["H", 0.8333, 0.5, 0.3456], ["H", 0.0, 0.8333, 0.3456], ["H", 0.0, 0.3333, 0.3456], ["Si", 0.9988, 0.4942, 0.9985], ["Si", 0.1614, 0.8344, 0.9978], ["Si", 0.9967, 0.9985, 0.0015], ["Si", 0.1671, 0.3326, 0.9992], ["Si", 0.3325, 0.6639, 0.9985], ["Si", 0.3381, 0.1653, 0.0009], ["Si", 0.5002, 0.4985, 0.0016], ["Si", 0.6613, 0.8303, 0.0007], ["Si", 0.4944, 0.9927, 0.9996], ["Si", 0.666, 0.3319, 0.0013], ["Si", 0.8306, 0.6632, 0.0016], ["Si", 0.8345, 0.1657, 0.9995], ["C", 0.1649, 0.6662, 0.0112], ["C", 0.3303, 0.9955, 0.0141], ["C", 0.1681, 0.166, 0.0131], ["C", 0.3332, 0.4986, 0.0134], ["C", 0.4958, 0.8297, 0.0144], ["C", 0.5004, 0.333, 0.0151], ["C", 0.6656, 0.6658, 0.0147], ["C", 0.83, 0.998, 0.014], ["C", 0.664, 0.163, 0.0125], ["C", 0.8348, 0.4979, 0.0142], ["C", 0.9966, 0.8305, 0.014], ["C", 0.0009, 0.3314, 0.0141], ["Si", 0.1665, 0.667, 0.0544], ["Si", 0.3324, 0.9984, 0.0555], ["Si", 0.1672, 0.1671, 0.0553], ["Si", 0.3332, 0.4998, 0.0554], ["Si", 0.4986, 0.8325, 0.0557], ["Si", 0.4999, 0.3332, 0.0562], ["Si", 0.6664, 0.6667, 0.0561], ["Si", 0.8324, 0.9997, 0.0556], ["Si", 0.666, 0.1657, 0.0551], ["Si", 0.8342, 0.4996, 0.0557], ["Si", 0.9996, 0.8324, 0.0557], ["Si", 0.0003, 0.333, 0.0554], ["C", 0.1667, 0.5, 0.0695], ["C", 0.3333, 0.8333, 0.0695], ["C", 0.1667, 1.0, 0.0695], ["C", 0.3333, 0.3333, 0.0695], ["C", 0.5, 0.6667, 0.0695], ["C", 0.5, 0.1667, 0.0695], ["C", 0.6667, 0.5, 0.0695], ["C", 0.8333, 0.8333, 0.0695], ["C", 0.6667, 1.0, 0.0695], ["C", 0.8333, 0.3333, 0.0695], ["C", 0.0, 0.6667, 0.0695], ["C", 0.0, 0.1667, 0.0695], ["Si", 0.1667, 0.5, 0.1113], ["Si", 0.3333, 0.8333, 0.1113], ["Si", 0.1667, 1.0, 0.1113], ["Si", 0.3333, 0.3333, 0.1113], ["Si", 0.5, 0.6667, 0.1113], ["Si", 0.5, 0.1667, 0.1113], ["Si", 0.6667, 0.5, 0.1113], ["Si", 0.8333, 0.8333, 0.1113], ["Si", 0.6667, 1.0, 0.1113], ["Si", 0.8333, 0.3333, 0.1113], ["Si", 0.0, 0.6667, 0.1113], ["Si", 0.0, 0.1667, 0.1113], ["C", 0.1667, 0.6667, 0.1253], ["C", 0.3333, 0.0, 0.1253], ["C", 0.1667, 0.1667, 0.1253], ["C", 0.3333, 0.5, 0.1253], ["C", 0.5, 0.8333, 0.1253], ["C", 0.5, 0.3333, 0.1253], ["C", 0.6667, 0.6667, 0.1253], ["C", 0.8333, 0.0, 0.1253], ["C", 0.6667, 0.1667, 0.1253], ["C", 0.8333, 0.5, 0.1253], ["C", 0.0, 0.8333, 0.1253], ["C", 0.0, 0.3333, 0.1253], ["Si", 0.1667, 0.6667, 0.167], ["Si", 0.3333, 0.0, 0.167], ["Si", 0.1667, 0.1667, 0.167], ["Si", 0.3333, 0.5, 0.167], ["Si", 0.5, 0.8333, 0.167], ["Si", 0.5, 0.3333, 0.167], ["Si", 0.6667, 0.6667, 0.167], ["Si", 0.8333, 0.0, 0.167], ["Si", 0.6667, 0.1667, 0.167], ["Si", 0.8333, 0.5, 0.167], ["Si", 0.0, 0.8333, 0.167], ["Si", 0.0, 0.3333, 0.167], ["C", 1.0, 0.5, 0.1808], ["C", 0.1667, 0.8333, 0.1808], ["C", 0.0, 0.0, 0.1808], ["C", 0.1667, 0.3333, 0.1808], ["C", 0.3333, 0.6667, 0.1808], ["C", 0.3333, 0.1667, 0.1808], ["C", 0.5, 0.5, 0.1808], ["C", 0.6667, 0.8333, 0.1808], ["C", 0.5, 1.0, 0.1808], ["C", 0.6667, 0.3333, 0.1808], ["C", 0.8333, 0.6667, 0.1808], ["C", 0.8333, 0.1667, 0.1808], ["Si", 1.0, 0.5, 0.2227], ["Si", 0.1667, 0.8333, 0.2227], ["Si", 0.0, 0.0, 0.2227], ["Si", 0.1667, 0.3333, 0.2227], ["Si", 0.3333, 0.6667, 0.2227], ["Si", 0.3333, 0.1667, 0.2227], ["Si", 0.5, 0.5, 0.2227], ["Si", 0.6667, 0.8333, 0.2227], ["Si", 0.5, 1.0, 0.2227], ["Si", 0.6667, 0.3333, 0.2227], ["Si", 0.8333, 0.6667, 0.2227], ["Si", 0.8333, 0.1667, 0.2227], ["C", 0.1667, 0.6667, 0.2366], ["C", 0.3333, 0.0, 0.2366], ["C", 0.1667, 0.1667, 0.2366], ["C", 0.3333, 0.5, 0.2366], ["C", 0.5, 0.8333, 0.2366], ["C", 0.5, 0.3333, 0.2366], ["C", 0.6667, 0.6667, 0.2366], ["C", 0.8333, 0.0, 0.2366], ["C", 0.6667, 0.1667, 0.2366], ["C", 0.8333, 0.5, 0.2366], ["C", 0.0, 0.8333, 0.2366], ["C", 0.0, 0.3333, 0.2366], ["H", 0.1667, 0.6667, 0.2603], ["H", 0.3333, 0.0, 0.2603], ["H", 0.1667, 0.1667, 0.2603], ["H", 0.3333, 0.5, 0.2603], ["H", 0.5, 0.8333, 0.2603], ["H", 0.5, 0.3333, 0.2603], ["H", 0.6667, 0.6667, 0.2603], ["H", 0.8333, 0.0, 0.2603], ["H", 0.6667, 0.1667, 0.2603], ["H", 0.8333, 0.5, 0.2603], ["H", 0.0, 0.8333, 0.2603], ["H", 0.0, 0.3333, 0.2603], ["N", 0.1308, 0.4144, 0.7418], ["O", 0.154, 0.5753, 0.7921], ["O", 0.8536, 0.8362, 0.7343], ["O", 0.8783, 0.3295, 0.9069], ["O", 0.6674, 0.3557, 0.9651], ["O", 0.7832, 0.6795, 0.8528], ["Ti", 0.4344, 0.0161, 0.8787], ["O", 0.857, 0.9412, 0.8713], ["O", 0.7057, 0.3311, 0.6436], ["O", 0.5692, 0.9798, 0.8629], ["O", 0.658, 0.4791, 0.917], ["O", 0.1648, 0.3404, 0.8017], ["Ti", 0.1644, 0.2002, 0.9031], ["O", 0.487, 0.3112, 0.6816], ["O", 0.5571, 0.1698, 0.8326], ["Si", 0.2275, 0.5077, 0.8145], ["Ti", 0.5215, 0.5144, 0.7875], ["O", 0.2672, 0.9734, 0.8587], ["Si", 0.0458, 0.9224, 0.9413], ["Si", 0.1325, 0.5665, 0.7566], ["O", 0.4931, 0.0219, 0.6403], ["O", 0.2012, 0.5561, 0.6831], ["O", 0.898, 0.844, 0.92], ["Ti", 0.3087, 0.4949, 0.9314], ["O", 0.5775, 0.3978, 0.8676], ["Si", 0.1546, 0.8589, 0.6776], ["O", 0.3673, 0.6801, 0.6402], ["Ti", 0.6863, 0.0917, 0.8335], ["Ti", 0.4162, 0.6307, 0.6747], ["N", 0.1473, 0.4028, 0.9075], ["N", 0.1509, 0.8619, 0.9594], ["O", 0.3274, 0.1595, 0.6422], ["O", 0.6279, 0.033, 0.7901], ["Ti", 0.8409, 0.8587, 0.8366], ["O", 0.473, 0.9684, 0.9632], ["Ti", 0.6524, 0.509, 0.6718], ["O", 0.9947, 0.4733, 0.9625], ["O", 0.6922, 0.7146, 0.7973], ["Ti", 0.119, 0.3691, 0.7017], ["N", 0.5509, 0.7531, 0.7525], ["O", 0.9733, 0.0058, 0.6411], ["O", 0.1563, 0.489, 0.8468], ["Ti", 0.7823, 0.4537, 0.7396], ["O", 0.3819, 0.3918, 0.7617], ["Si", 0.8431, 0.9548, 0.9067], ["O", 0.3379, 0.4497, 0.6938], ["Ti", 0.328, 0.014, 0.9402], ["O", 0.1719, 0.1638, 0.8647], ["Ti", 0.5795, 0.7936, 0.7962], ["O", 0.8478, 0.1748, 0.9637], ["Si", 0.4421, 0.8053, 0.7339], ["O", 0.4788, 0.1796, 0.9045], ["O", 0.3197, 0.9678, 0.6893], ["O", 0.6889, 0.858, 0.6424], ["Ti", 0.1857, 0.295, 0.7646], ["O", 0.8097, 0.6426, 0.9649], ["O", 0.3413, 0.6569, 0.9621], ["Si", 0.7853, 0.2586, 0.6669], ["O", 0.9115, 0.5131, 0.8664], ["O", 0.9683, 0.1225, 0.9142], ["Ti", 0.9767, 0.3217, 0.9385], ["O", 0.3711, 0.3561, 0.9114], ["O", 0.5503, 0.3894, 0.8082], ["O", 0.3872, 0.9055, 0.9109], ["O", 0.0656, 0.6915, 0.6886], ["O", 0.0332, 0.9439, 0.8273], ["Ti", 0.4706, 0.12, 0.671], ["Si", 0.5076, 0.3425, 0.9], ["O", 0.4626, 0.1438, 0.7773], ["O", 0.3692, 0.1655, 0.9655], ["O", 0.706, 0.2632, 0.7507], ["O", 0.9904, 0.9946, 0.9658], ["O", 0.1372, 0.205, 0.6935], ["O", 0.4878, 0.4963, 0.6439], ["O", 0.4459, 0.6608, 0.9138], ["Si", 0.8318, 0.0043, 0.6563], ["O", 0.8582, 0.234, 0.8483], ["Si", 0.189, 0.0529, 0.8423], ["O", 0.072, 0.1136, 0.7489], ["Si", 0.6673, 0.4983, 0.9532], ["N", 0.9374, 0.3727, 0.6873], ["O", 0.0647, 0.9282, 0.6916], ["Ti", 0.6728, 0.6957, 0.7327], ["N", 0.823, 0.1528, 0.6437], ["O", 0.789, 0.6255, 0.6433], ["O", 0.5199, 0.498, 0.9644], ["O", 0.3008, 0.1549, 0.8171], ["Si", 0.4688, 0.2132, 0.8095], ["Si", 0.5793, 0.1047, 0.7636], ["O", 0.9743, 0.5522, 0.7492], ["O", 0.1625, 0.848, 0.642], ["Ti", 0.9892, 0.389, 0.872], ["Ti", 0.9864, 0.0044, 0.7154], ["O", 0.8447, 0.0102, 0.6917], ["O", 0.1914, 0.3322, 0.6414], ["N", 0.1833, 0.0475, 0.9195], ["N", 0.4171, 0.6076, 0.8079], ["O", 0.6367, 0.8187, 0.9652], ["O", 0.6848, 0.9278, 0.9144], ["O", 0.6131, 0.6375, 0.693], ["O", 0.0144, 0.5338, 0.6397], ["O", 0.7606, 0.4911, 0.7013], ["Ti", 0.7664, 0.54, 0.8751], ["Ti", 0.5168, 0.826, 0.9365], ["O", 0.6448, 0.1661, 0.688], ["O", 0.271, 0.713, 0.743], ["O", 0.5025, 0.9773, 0.7392], ["O", 0.6751, 0.5416, 0.7538], ["Ti", 0.302, 0.2945, 0.6685], ["Si", 0.0467, 0.5444, 0.6744], ["O", 0.1729, 0.3461, 0.9627], ["O", 0.7223, 0.932, 0.8239], ["O", 0.4602, 0.7802, 0.6989]]}, "definitions": "The barrier for holes is the channel's valence edge less the insulator's, and that for electrons is the insulator's conduction edge less the channel's. By our own rule, the glass's valence edge passes over one filled level for every 20 anions, which in oxides usually puts it 0.2 to 0.7 eV under the highest, and with nitrogen can put it further. Its conduction edge passes over up to as many empty levels that are spread over fewer than ten atoms.", "run_times": ["r²SCAN and HSE06 on the channel's crystal (8 atoms): 8 s on 16 vCPUs (Intel Xeon).", "melt, quench and vibrations of the glass with PET-MAD, 6 runs (110 atoms): 905 to 2,408 s each on 4 vCPUs (AMD EPYC, Intel Xeon).", "r²SCAN relaxation of the glass in the DFT code, 6 runs (110 atoms): 207 to 624 s each on 16 vCPUs (AMD EPYC, Intel Xeon).", "levels of the glass in the DFT code, once with HSE06 and twice with dielectric-dependent PBE0, 6 runs (110 atoms): 294 to 1,551 s each on 16 vCPUs (AMD EPYC, Intel Xeon).", "melt and quench of the insulator on the channel with PET-MAD, 10 runs (281 atoms): 583 to 1,686 s each on 16 vCPUs (AMD EPYC, Intel Xeon).", "r²SCAN relaxation of the stack in the DFT code, 10 runs (377 atoms): 145 to 398 s each on 16 vCPUs (AMD EPYC, Intel Xeon)."]}